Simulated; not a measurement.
{"formula": "FeSb2O4", "space_group": "P4_2/mbc", "property": "the optical frequencies, with the atoms that move in each", "method": {"name": "lattice dynamics at Γ, starting from the crystal as relaxed in vdW-DF3-opt2", "program": "VASP 6.6.1", "run_in": "vdW-DF3-opt2", "as_run": ["VASP calculated the vibrations at Γ from displacements in vdW-DF3-opt2, for the relaxed crystal, in its magnetic order."], "in_general": "The harmonic frequencies at the zone centre of the primitive cell are calculated in the ground state's own method and magnetic order, for a metal or an insulator. They leave out the longitudinal shift, anharmonicity and the rest of the zone, so they can't show that a crystal is stable. Against 15 or more crystals' measurements, r²SCAN's and HSE06's highest frequency was typically 2 or 3% off, more if soft. Our DFT code gives the force constants, or VASP the forces on displaced atoms, from which our own scripts take them. The scripts impose the crystal's symmetry and the acoustic sum rule, and find the modes.", "caveats": ["The ground state's runs didn't search the filling of the open d or f shell, so a state of lower energy, perhaps with a gap, may have been missed."]}, "notes": ["VASP calculated the vibrations at Γ from displacements in vdW-DF3-opt2, for the relaxed crystal, in its magnetic order."], "caution": "Some of these results are doubtful; see the notes after them.", "structure": {"cell": {"a": 8.529, "c": 5.844}, "sites": [["Fe", "4d", 0, 0.5, 0.25], ["Sb", "8h", 0.1619, 0.168, 0], ["O", "8g", 0.1721, 0.6721, 0.25], ["O", "8h", 0.145, 0.3999, 0]], "relaxed_in": "vdW-DF3-opt2", "starting_structure": "a measured one from the Crystallography Open Database"}, "values": {"lowest_optical_vibration_at_Γ_in_cm⁻¹": -110, "highest_vibration_at_Γ_without_the_longitudinal_shift_in_cm⁻¹": 629}, "notes_on_the_results": {"notes": ["Optical vibrations at Γ in cm⁻¹, each with the element that has the largest share of its kinetic energy: 110i (60% Fe), 63i (69% Fe), 2 (84% Sb), 50 (×2, 81% Sb), 55 (65% Sb), 62 (69% Sb), 75 (×2, 81% Sb), 84 (57% O), 90 (×2, 76% Sb), 98 (×2, 85% O), 98 (52% Sb), 101 (87% Sb), 110 (61% O), 118 (84% Sb), 120 (×2, 67% Sb), 121 (85% Sb), 127 (×2, 56% Sb), 131 (54% Fe), 135 (79% Sb), 157 (55% O), 159 (×2, 50% O), 164 (88% Sb), 174 (86% Sb), 179 (94% Sb), 190 (×2, 91% Fe), 205 (56% O), 227 (×2, 38% O), 230 (×2, 56% O), 234 (92% O), 245 (×2, 43% Fe), 258 (×2, 60% O), 283 (77% O), 300 (×2, 68% O), 308 (77% O), 309 (76% O), 313 (90% O), 315 (74% O), 329 (83% O), 340 (×2, 50% O), 350 (83% O), 366 (99% O), 366 (×2, 92% O), 423 (91% O), 437 (×2, 90% O), 446 (95% O), 455 (×2, 96% O), 466 (94% O), 471 (98% O), 515 (×2, 94% O), 515 (94% O), 517 (94% O), 517 (94% O), 537 (×2, 94% O), 554 (94% O), 555 (×2, 93% O), 558 (97% O), 597 (93% O), 618 (96% O), 625 (95% O), 629 (×2, 95% O).", "An imaginary frequency means that in vdW-DF3-opt2 the crystal would distort along that vibration. Moving the atoms along the vibration at 110i cm⁻¹ would lower the space group to P4_2/m.", "With an imaginary vibration, no element's frequency in step with its copies is given, nor the root mean square of all."], "on_the_method": {"caveats": ["An imaginary frequency means that in vdW-DF3-opt2 the crystal would distort along that vibration."]}}, "run_times": {"this_calculation": ["VASP, vdW-DF3-opt2 forces in one displaced cell for Γ phonons, 13 runs (28 atoms, 192 k-points, spin-polarised): 79 min to 2.9 h each on 16 vCPUs, summing to 26 h."]}}